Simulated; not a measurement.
{"material": "Ti₃SiC₂ on CdS(0001)", "family": "semiconductors under one contact", "design": {"semiconductor": "CdS", "face": "(0001)", "contact": "Ti3SiC2"}, "name": "Ti₃SiC₂ on CdS(0001)", "semiconductor": "CdS", "semiconductor_face": "(0001)", "contact": "Ti3SiC2", "contact_structure": "MAX phase", "contact_space_group": "P6_3/mmc", "spin": "none, so any magnetic order is left out", "terminating_element": null, "segregated_element": null, "method": "Periodic cells of alternating semiconductor and contact, each with two interfaces and its own orientation of the contact, which takes the strain. The learned potential PET-MAD chose each cell's endings and arrangement. Our DFT code then relaxed all but the semiconductor's middle in r²SCAN (PAW, 480 eV). A barrier joins r²SCAN's Fermi level to the bulk's HSE06 band edges through the electrostatic potential in that middle, with spin–orbit coupling in the valence edge. It is the named face's, and the interface energy is the mean of that face's and the opposite one's. The interface energy is against the bulk semiconductor and the strained contact, whose strain energy is the learned potential's, at the chemical potentials given, which are in the middle of any range that is left free, and against the pure element for any added atoms. That with no reservoir has each cell at the potentials that favour it least, of those that the two crystals allow. A relaxation has settled once its forces are under 0.12 eV/Å and the next step promises under 0.03 eV, or once they are under 0.35 eV/Å and two steps have gained under 0.03 eV.", "check_against_measurements": {"summary": "The calculated electron barriers were compared with 84 published values, for cleanly laid metals and a few silicides on 16 semiconductors, and their difference between two semiconductors under one contact was 0.42 eV off (root mean square), or 0.38 eV without two partly finished cases. Diamond, SiC, GaN and ZnO were then set aside, as their barriers had been 0.6 to 1.2 eV off in separate checks of changing the contact, and on the other eleven it was 0.30 eV off, against 0.58 eV for predicting none, with barriers that were 0.16 eV too low on average, and nearly 0.4 eV on ZnS, ZnTe and CdTe. The difference between two contacts on one III–V crystal was worse than predicting none, and so was that between two nitrides or other such compounds on Si or Ge. On Ge, counting a later comparison, six of the seven contacts that were calculated under 0.35 eV measure 0.49 to 0.60. The ordered alloys, InAs, GaSb, AlSb, AlP, BP, BAs, BeTe, CdSe, the polar faces of CdS, compound contacts on any of these but Si and Ge, hole barriers, interface energies and the effect of changing the face are unchecked.", "properties": {"electron barrier": {"bar": "missed, with an error in a change of 0.42 eV, against a bar of 0.40 and 1.50 for predicting no change, once two partly finished cases are counted", "least_change_taken_as_resolved": "0.45 eV"}}, "failed": {"a barrier's change between two contacts on one III–V crystal": "an error in a change of 0.22 eV, against a bar of 0.40 and 0.17 for predicting no change", "a barrier's change between two nitrides or other such compounds on Si or Ge": "an error in a change of 0.36 eV, against a bar of 0.40 and 0.26 for predicting no change"}}, "notes": ["on this polar face the barrier is rough, as the potential's slope in the semiconductor's middle is followed in a straight line to the face", "every interface is clean and at 0 K; the search lets the outer 3 to 4 Å of each crystal mix, which for a reactive metal can take up most or all of the contact, as that may be only 11 Å thick", "the search is short and can miss the lowest arrangement, and the barriers have no image lowering or band bending", "the k-mesh is shifted to leave out the zone's centre, so states at a band's very edge aren't sampled; a negative barrier means that the Fermi level lies in the band, and its size is rough", "VASP supplied the band edges' small steps from the k-mesh to the true extrema, and the spin–orbit shift", "the search could add or remove outer atoms, so the element that meets the contact needn't be the one that usually ends this face"], "caution": "Some of these results are doubtful; see the notes after them.", "electron_barrier_eV": 0.1, "hole_barrier_eV": 2.06, "hse06_band_gap_eV": 2.16, "interface_energy_J_per_m2": -2.18, "interface_energy_with_no_reservoir_J_per_m2": 0.38, "values_are": "means over the cells", "cells_without_a_result": 0, "barrier_standard_error_eV": 0.14, "barrier_standard_error_is": "from the 0.14 eV by which such a contact's cells usually scatter", "chemical_potentials_against_the_elements_eV": {"Cd": -0.81, "S": -0.81, "Ti": -0.65, "Si": -1.95, "C": -0.97}, "cells": [{"contact_face": "(0001)", "contact_strains_percent": [2.8, 2.8], "area_angstrom2": 60.2, "formula": "C42Cd27S34Si14Ti63", "electron_barrier_eV": 0.1, "hole_barrier_eV": 2.06, "interface_energy_J_per_m2": -2.18, "rough_electron_barrier_at_the_opposite_face_eV": 0.59, "k_mesh": [4, 4, 1], "largest_force_eV_per_angstrom": 0.089, "relaxation_settled": true, "thickest_mixed_layer_angstrom": 0.0, "contact_atoms": 119, "contact_atoms_over_3.6_angstrom_from_the_semiconductors": 91, "structure_from_the_learned_potential": {"lattice_angstrom": [[8.341, 0.0, 0.0], [-4.17, 7.223, 0.0], [-0.452, 2.441, 49.017]], "species": ["Ti", "Ti", "Ti", "Ti", "Ti", "Ti", "Ti", "C", "C", "C", "C", "C", "C", "C", "Ti", "Ti", "Ti", "Ti", "Ti", "Ti", "Ti", "S", "S", "S", "S", "S", "Cd", "Cd", "Cd", "S", "S", "S", "S", "Cd", "Cd", "Cd", "Cd", "S", "S", "S", "S", "Cd", "Cd", "Cd", "Cd", "S", "S", "S", "S", "Cd", "Cd", "Cd", "Cd", "S", "S", "S", "S", "Cd", "Cd", "Cd", "Cd", "S", "S", "S", "S", "Cd", "Cd", "Cd", "Cd", "S", "S", "S", "S", "Cd", "Cd", "Cd", "Cd", "S", "S", "S", "S", "S", "Ti", "Ti", "Ti", "Ti", "Ti", "Ti", "Ti", "C", "C", "C", "C", "C", "C", "C", "Ti", "Ti", "Ti", "Ti", "Ti", "Ti", "Ti", "C", "C", "C", "C", "C", "C", "C", "Ti", "Ti", "Ti", "Ti", "Ti", "Ti", "Ti", "Si", "Si", "Si", "Si", "Si", "Si", "Si", "Ti", "Ti", "Ti", "Ti", "Ti", "Ti", "Ti", "C", "C", "C", "C", "C", "C", "C", "Ti", "Ti", "Ti", "Ti", "Ti", "Ti", "Ti", "C", "C", "C", "C", "C", "C", "C", "Ti", "Ti", "Ti", "Ti", "Ti", "Ti", "Ti", "Si", "Si", "Si", "Si", "Si", "Si", "Si", "Ti", "Ti", "Ti", "Ti", "Ti", "Ti", "Ti", "C", "C", "C", "C", "C", "C", "C"], "cartesian_positions_angstrom": [[0.474, 2.382, -16.306], [5.817, 1.343, -16.305], [2.858, 0.306, -16.296], [4.042, 6.509, -16.294], [1.066, 5.459, -16.295], [3.445, 3.394, -16.294], [-1.908, 4.441, -16.288], [7.615, 0.993, -15.046], [-2.51, 6.156, -15.032], [-0.122, 4.094, -15.027], [2.86, 5.129, -15.026], [5.226, 3.063, -15.025], [2.268, 2.03, -15.024], [0.465, 7.178, -15.011], [4.617, 4.775, -13.977], [-1.301, 2.656, -13.968], [1.117, 0.682, -13.955], [2.213, 6.862, -13.925], [1.661, 3.765, -13.901], [-0.728, 5.827, -13.897], [4.048, 1.673, -13.853], [5.875, 1.341, -12.284], [0.398, 2.329, -12.28], [2.765, 0.252, -12.273], [3.612, 3.468, -12.269], [1.05, 5.517, -12.266], [4.054, 6.782, -11.551], [-1.967, 4.214, -11.552], [1.716, 3.706, -10.607], [-2.044, 3.71, -9.061], [4.172, 7.148, -9.047], [4.191, 0.028, -9.037], [2.082, 3.602, -8.296], [4.32, 2.315, -8.077], [-0.14, 2.297, -8.055], [-1.977, 6.113, -8.057], [2.007, 6.194, -8.017], [2.085, 6.019, -5.5], [4.17, 2.408, -5.5], [-2.085, 6.019, -5.5], [0.0, 2.408, -5.5], [0.0, 0.0, -4.666], [-2.085, 3.612, -4.666], [4.17, 0.0, -4.666], [2.085, 3.612, -4.666], [0.0, 0.0, -2.112], [-2.085, 3.612, -2.112], [4.17, 0.0, -2.112], [2.085, 3.612, -2.112], [2.085, 6.019, -1.277], [4.17, 2.408, -1.277], [-2.085, 6.019, -1.277], [0.0, 2.408, -1.277], [2.085, 6.019, 1.277], [4.17, 2.408, 1.277], [-2.085, 6.019, 1.277], [0.0, 2.408, 1.277], [0.0, 0.0, 2.112], [-2.085, 3.612, 2.112], [4.17, 0.0, 2.112], [2.085, 3.612, 2.112], [0.0, 0.0, 4.666], [-2.085, 3.612, 4.666], [4.17, 0.0, 4.666], [2.085, 3.612, 4.666], [2.085, 6.019, 5.5], [4.17, 2.408, 5.5], [-2.085, 6.019, 5.5], [0.0, 2.408, 5.5], [4.176, 2.406, 8.02], [2.125, 5.929, 8.075], [-0.09, 2.422, 8.076], [-2.018, 6.094, 8.074], [-4.166, 7.221, 8.788], [6.203, 3.692, 8.856], [2.05, 3.52, 8.856], [4.275, 0.009, 8.861], [0.015, 4.821, 11.306], [4.921, 0.653, 11.323], [5.344, 3.93, 11.325], [2.292, 2.659, 11.325], [0.013, -0.0, 11.337], [4.186, 2.414, 12.882], [-0.437, 6.527, 12.967], [-1.235, 3.576, 12.969], [1.718, 4.359, 12.969], [1.215, 1.358, 13.024], [6.584, 0.368, 13.024], [4.757, 5.511, 13.025], [2.994, 1.022, 14.035], [5.986, 2.076, 14.035], [3.578, 4.138, 14.036], [1.237, 6.191, 14.056], [0.592, 3.077, 14.057], [-1.781, 5.192, 14.058], [0.016, 0.004, 14.178], [5.366, 3.773, 15.336], [2.416, 2.753, 15.336], [4.775, 0.708, 15.335], [-2.358, 6.882, 15.338], [-0.584, 1.733, 15.339], [2.988, 5.844, 15.338], [0.016, 4.82, 15.353], [6.564, 0.349, 16.62], [1.212, 1.382, 16.62], [-1.179, 3.448, 16.615], [4.783, 5.501, 16.62], [4.186, 2.411, 16.609], [1.801, 4.469, 16.615], [-0.574, 6.539, 16.615], [5.975, 2.068, 17.692], [0.612, 3.097, 17.692], [-1.774, 5.164, 17.691], [0.016, 0.004, 17.69], [3.589, 4.133, 17.692], [1.21, 6.197, 17.692], [2.994, 1.034, 17.692], [-0.58, 1.714, 19.687], [2.4, 2.751, 19.687], [0.014, 4.815, 19.687], [-2.373, 6.88, 19.687], [5.375, 3.782, 19.687], [2.998, 5.85, 19.687], [4.78, 0.689, 19.687], [5.975, 2.07, 21.678], [0.613, 3.101, 21.678], [-1.77, 5.166, 21.678], [0.018, 0.006, 21.681], [3.592, 4.134, 21.679], [1.209, 6.198, 21.678], [2.996, 1.038, 21.678], [6.571, 0.348, 22.76], [1.21, 1.38, 22.76], [-1.174, 3.443, 22.759], [4.784, 5.507, 22.76], [4.188, 2.411, 22.759], [1.805, 4.475, 22.759], [-0.578, 6.539, 22.759], [-0.579, 1.725, 24.029], [2.4, 2.757, 24.029], [0.017, 4.82, 24.029], [-2.366, 6.884, 24.029], [5.379, 3.788, 24.029], [2.996, 5.852, 24.029], [4.783, 0.693, 24.029], [5.976, 2.067, 25.301], [0.614, 3.1, 25.301], [-1.769, 5.163, 25.302], [0.018, 0.004, 25.301], [3.592, 4.131, 25.302], [1.209, 6.195, 25.302], [2.997, 1.035, 25.301], [6.571, 0.35, 26.379], [1.209, 1.381, 26.379], [-1.174, 3.445, 26.38], [4.784, 5.509, 26.38], [4.188, 2.413, 26.38], [1.805, 4.477, 26.381], [-0.578, 6.541, 26.38], [-0.578, 1.718, 28.373], [2.398, 2.747, 28.374], [0.014, 4.815, 28.373], [-2.37, 6.881, 28.373], [5.376, 3.784, 28.374], [2.995, 5.851, 28.374], [4.782, 0.688, 28.374], [6.571, 0.346, 30.367], [1.207, 1.375, 30.367], [-1.176, 3.439, 30.365], [4.782, 5.507, 30.366], [4.187, 2.406, 30.366], [1.804, 4.47, 30.364], [-0.583, 6.536, 30.364], [5.972, 2.062, 31.444], [0.614, 3.095, 31.441], [-1.772, 5.157, 31.442], [0.016, -0.002, 31.445], [3.59, 4.124, 31.442], [1.209, 6.19, 31.439], [2.997, 1.03, 31.445]]}, "structure_relaxed_in_r2scan": {"lattice_angstrom": [[8.341, 0.0, 0.0], [-4.17, 7.223, 0.0], [-0.455, 2.448, 49.043]], "species": ["Ti", "Ti", "Ti", "Ti", "Ti", "Ti", "Ti", "C", "C", "C", "C", "C", "C", "C", "Ti", "Ti", "Ti", "Ti", "Ti", "Ti", "Ti", "S", "S", "S", "S", "S", "Cd", "Cd", "Cd", "S", "S", "S", "S", "Cd", "Cd", "Cd", "Cd", "S", "S", "S", "S", "Cd", "Cd", "Cd", "Cd", "S", "S", "S", "S", "Cd", "Cd", "Cd", "Cd", "S", "S", "S", "S", "Cd", "Cd", "Cd", "Cd", "S", "S", "S", "S", "Cd", "Cd", "Cd", "Cd", "S", "S", "S", "S", "Cd", "Cd", "Cd", "Cd", "S", "S", "S", "S", "S", "Ti", "Ti", "Ti", "Ti", "Ti", "Ti", "Ti", "C", "C", "C", "C", "C", "C", "C", "Ti", "Ti", "Ti", "Ti", "Ti", "Ti", "Ti", "C", "C", "C", "C", "C", "C", "C", "Ti", "Ti", "Ti", "Ti", "Ti", "Ti", "Ti", "Si", "Si", "Si", "Si", "Si", "Si", "Si", "Ti", "Ti", "Ti", "Ti", "Ti", "Ti", "Ti", "C", "C", "C", "C", "C", "C", "C", "Ti", "Ti", "Ti", "Ti", "Ti", "Ti", "Ti", "C", "C", "C", "C", "C", "C", "C", "Ti", "Ti", "Ti", "Ti", "Ti", "Ti", "Ti", "Si", "Si", "Si", "Si", "Si", "Si", "Si", "Ti", "Ti", "Ti", "Ti", "Ti", "Ti", "Ti", "C", "C", "C", "C", "C", "C", "C"], "cartesian_positions_angstrom": [[0.482, 2.374, -16.314], [5.821, 1.337, -16.32], [2.863, 0.308, -16.316], [4.044, 6.506, -16.301], [1.063, 5.462, -16.306], [3.443, 3.388, -16.307], [-1.896, 4.433, -16.294], [7.619, 0.998, -15.049], [-2.506, 6.152, -15.041], [-0.118, 4.088, -15.038], [2.868, 5.123, -15.041], [5.23, 3.074, -15.039], [2.26, 2.021, -15.047], [0.468, 7.174, -15.036], [4.62, 4.77, -13.99], [-1.296, 2.648, -13.982], [1.141, 0.663, -13.964], [2.216, 6.865, -13.949], [1.657, 3.772, -13.933], [-0.726, 5.844, -13.929], [4.06, 1.678, -13.902], [5.88, 1.334, -12.309], [0.4, 2.319, -12.301], [2.763, 0.245, -12.292], [3.633, 3.472, -12.29], [1.048, 5.513, -12.29], [4.027, 6.788, -11.546], [-1.954, 4.211, -11.555], [1.734, 3.681, -10.655], [-2.043, 3.708, -9.035], [4.173, 7.146, -9.017], [4.195, 0.031, -9.032], [2.081, 3.603, -8.324], [4.314, 2.319, -8.086], [-0.138, 2.302, -8.058], [-1.973, 6.114, -8.058], [2.006, 6.183, -8.022], [2.085, 6.019, -5.5], [4.17, 2.408, -5.5], [-2.085, 6.019, -5.5], [0.0, 2.408, -5.5], [0.0, 0.0, -4.666], [-2.085, 3.612, -4.666], [4.17, 0.0, -4.666], [2.085, 3.612, -4.666], [0.0, 0.0, -2.112], [-2.085, 3.612, -2.112], [4.17, 0.0, -2.112], [2.085, 3.612, -2.112], [2.085, 6.019, -1.277], [4.17, 2.408, -1.277], [-2.085, 6.019, -1.277], [0.0, 2.408, -1.277], [2.085, 6.019, 1.277], [4.17, 2.408, 1.277], [-2.085, 6.019, 1.277], [0.0, 2.408, 1.277], [0.0, 0.0, 2.112], [-2.085, 3.612, 2.112], [4.17, 0.0, 2.112], [2.085, 3.612, 2.112], [0.0, 0.0, 4.666], [-2.085, 3.612, 4.666], [4.17, 0.0, 4.666], [2.085, 3.612, 4.666], [2.085, 6.019, 5.5], [4.17, 2.408, 5.5], [-2.085, 6.019, 5.5], [0.0, 2.408, 5.5], [4.179, 2.408, 8.011], [2.127, 5.921, 8.063], [-0.094, 2.429, 8.062], [-2.011, 6.098, 8.063], [-4.163, 7.224, 8.781], [6.203, 3.698, 8.879], [2.05, 3.511, 8.879], [4.286, 0.01, 8.875], [0.015, 4.814, 11.318], [4.897, 0.642, 11.325], [5.356, 3.916, 11.327], [2.298, 2.68, 11.327], [0.016, 0.02, 11.32], [4.181, 2.412, 12.918], [-0.441, 6.532, 12.981], [-1.244, 3.574, 12.982], [1.72, 4.356, 12.985], [1.209, 1.351, 13.028], [6.586, 0.362, 13.023], [4.75, 5.516, 13.03], [2.992, 1.026, 14.037], [5.989, 2.063, 14.034], [3.59, 4.139, 14.041], [1.222, 6.195, 14.052], [0.606, 3.084, 14.056], [-1.784, 5.175, 14.054], [0.013, 0.001, 14.153], [5.368, 3.779, 15.336], [2.414, 2.747, 15.332], [4.783, 0.703, 15.336], [-2.358, 6.883, 15.335], [-0.586, 1.731, 15.332], [2.99, 5.842, 15.334], [0.015, 4.817, 15.361], [6.566, 0.346, 16.618], [1.209, 1.381, 16.613], [-1.176, 3.445, 16.6], [4.782, 5.505, 16.616], [4.186, 2.412, 16.584], [1.8, 4.473, 16.603], [-0.576, 6.537, 16.604], [5.978, 2.07, 17.673], [0.619, 3.096, 17.681], [-1.766, 5.161, 17.682], [0.021, 0.004, 17.686], [3.595, 4.123, 17.673], [1.213, 6.192, 17.687], [3.006, 1.033, 17.672], [-0.6, 1.755, 19.686], [2.415, 2.749, 19.682], [0.002, 4.81, 19.687], [-2.358, 6.893, 19.685], [5.372, 3.775, 19.682], [3.001, 5.836, 19.684], [4.763, 0.717, 19.686], [5.981, 2.067, 21.688], [0.623, 3.097, 21.682], [-1.763, 5.162, 21.682], [0.027, 0.003, 21.675], [3.601, 4.126, 21.687], [1.218, 6.193, 21.675], [3.006, 1.035, 21.689], [6.571, 0.346, 22.759], [1.207, 1.379, 22.763], [-1.173, 3.445, 22.763], [4.783, 5.509, 22.762], [4.187, 2.413, 22.77], [1.805, 4.477, 22.761], [-0.578, 6.539, 22.762], [-0.579, 1.724, 24.03], [2.398, 2.755, 24.034], [0.017, 4.819, 24.031], [-2.367, 6.882, 24.032], [5.377, 3.788, 24.034], [2.995, 5.851, 24.03], [4.783, 0.69, 24.033], [5.973, 2.067, 25.303], [0.611, 3.097, 25.306], [-1.772, 5.161, 25.304], [0.015, 0.002, 25.298], [3.588, 4.129, 25.304], [1.206, 6.192, 25.3], [2.994, 1.034, 25.303], [6.56, 0.347, 26.376], [1.197, 1.376, 26.38], [-1.185, 3.443, 26.382], [4.77, 5.507, 26.38], [4.177, 2.41, 26.384], [1.794, 4.475, 26.384], [-0.59, 6.538, 26.38], [-0.573, 1.703, 28.386], [2.403, 2.746, 28.384], [0.02, 4.827, 28.386], [-2.372, 6.868, 28.385], [5.387, 3.792, 28.386], [2.995, 5.871, 28.385], [4.798, 0.679, 28.383], [6.561, 0.346, 30.395], [1.204, 1.372, 30.39], [-1.181, 3.439, 30.383], [4.774, 5.506, 30.389], [4.179, 2.407, 30.377], [1.797, 4.472, 30.376], [-0.587, 6.536, 30.384], [5.973, 2.066, 31.464], [0.612, 3.097, 31.46], [-1.771, 5.159, 31.462], [0.018, 0.004, 31.462], [3.592, 4.129, 31.464], [1.208, 6.192, 31.466], [2.994, 1.033, 31.466]]}}], "notes_on_the_results": {"notes": ["in cell 1 the two interfaces together are rich in the semiconductor's anions, as the search could choose among a face's endings and add atoms; a real contact with fewer to draw on could have another barrier", "at electron barriers under 0.18 eV the Fermi level is inside r²SCAN's own conduction band, whose electrons may hold the barrier up", "a negative interface energy may mean that the two crystals gain by reacting, or may come from where a free chemical potential was put in its range. The barrier is that of the arrangements found, and another search could give a different one", "the search could add or remove atoms at the chemical potentials given, as if from a reservoir, and the interface energy includes what that gained; had the two crystals been their only source, with pure elements left over, the same cells would give 0.38 J/m², or less if those elements reacted in turn", "the calculated gap is 0.2 to 0.4 eV narrower than the measured one"]}, "run_times": ["structure search with the learned potential PET-MAD, 3 runs (180 to 331 atoms): 1,425 to 2,276 s each on 16 vCPUs (AMD EPYC).", "r²SCAN relaxation in our DFT code (180 atoms): 365 s on 16 vCPUs (AMD EPYC).", "r²SCAN single point in our DFT code (180 atoms): 1,229 s on 16 vCPUs (AMD EPYC)."]}